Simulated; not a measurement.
{"material": "ZrRuSi on diamond(111)", "family": "contacts to diamond", "design": {"semiconductor": "diamond", "face": "(111)", "contact": "ZrRuSi", "termination": null}, "name": "ZrRuSi on diamond(111)", "semiconductor": "diamond", "semiconductor_face": "(111)", "contact": "ZrRuSi", "contact_structure": "relaxed from COD 1527597", "contact_space_group": "P-62m", "spin": "none, so any magnetic order is left out", "terminating_element": null, "segregated_element": null, "method": "Periodic cells of alternating semiconductor and contact, each with two interfaces and its own orientation of the contact, which takes the strain. The learned potential PET-MAD chose each cell's endings and arrangement. Our DFT code then relaxed all but the semiconductor's middle in r²SCAN (PAW, 480 eV). A barrier joins r²SCAN's Fermi level to the bulk's HSE06 band edges through the electrostatic potential in that middle, with spin–orbit coupling in the valence edge. It and the interface energy are means of the cell's two interfaces. The interface energy is against the bulk semiconductor and the strained contact, whose strain energy is the learned potential's, at the chemical potentials given, which are in the middle of any range that is left free, and against the pure element for any added atoms. That with no reservoir has each cell at the potentials that favour it least, of those that the two crystals allow. A relaxation has settled once its forces are under 0.12 eV/Å and the next step promises under 0.03 eV, or once they are under 0.35 eV/Å and two steps have gained under 0.03 eV.", "check_against_measurements": {"summary": "This method failed its comparison with measurements on such contacts. Against published hole barriers of 38 contacts on bare or terminated diamond, it was 0.62 eV off (root mean square), and 0.31 eV too high on average. The difference between two contacts or terminations was 0.66 eV off, which ties with the 0.67 eV of predicting none. Compounds and interface energies are unchecked. That comparison came before terminated faces were made to keep their order, and a rerun of most of those cases was no better. The calculated gap is 5.30 eV, against a measured 5.47 (as quoted by Baumann and Nemanich, Journal of Applied Physics 83, 2072, 1998). So these values are this method's, and aren't known to be a real contact's.", "properties": {}}, "notes": ["with one cell, the barrier is that of the arrangement found, and another search could give a different one", "every interface is clean and at 0 K; the search lets the outer 3 to 4 Å of each crystal mix, which for a reactive metal can take up most or all of the contact, as that may be only 11 Å thick", "the search is short and can miss the lowest arrangement, and the barriers have no image lowering or band bending", "the k-mesh is shifted to leave out the zone's centre, so states at a band's very edge aren't sampled; a negative barrier means that the Fermi level lies in the band, and its size is rough", "VASP supplied the band edges' small steps from the k-mesh to the true extrema, and the spin–orbit shift"], "electron_barrier_eV": 4.15, "hole_barrier_eV": 1.15, "hse06_band_gap_eV": 5.3, "interface_energy_J_per_m2": 2.39, "interface_energy_with_no_reservoir_J_per_m2": 3.42, "values_are": "means over the cells", "cells_without_a_result": 0, "barrier_standard_error_eV": 0.14, "barrier_standard_error_is": "from the 0.14 eV by which such a contact's cells usually scatter", "chemical_potentials_against_the_elements_eV": {"C": 0.0, "Zr": -0.99, "Ru": -0.99, "Si": -0.99}, "cells": [{"contact_face": "(0001)", "contact_strains_percent": [-0.3, -0.3], "area_angstrom2": 38.4, "formula": "C140Ru9Si10Zr12", "electron_barrier_eV": 4.15, "hole_barrier_eV": 1.15, "interface_energy_J_per_m2": 2.39, "rough_electron_barriers_at_the_semiconductors_upper_and_lower_faces_from_the_field_in_its_middle_eV": [4.22, 4.08], "k_mesh": [6, 6, 1], "largest_force_eV_per_angstrom": 0.265, "relaxation_settled": true, "thickest_mixed_layer_angstrom": 0.0, "contact_atoms": 31, "contact_atoms_over_3.6_angstrom_from_the_semiconductors": 23, "structure_from_the_learned_potential": {"lattice_angstrom": [[-1.259, 6.541, 0.0], [-5.035, -4.361, 0.0], [-1.262, -3.637, 34.014]], "species": ["Si", "Si", "Ru", "Ru", "Ru", "Si", "Zr", "Zr", "Zr", "C", "C", "C", "C", "C", "C", "C", "C", "C", "C", "C", "C", "C", "C", "C", "C", "C", "C", "C", "C", "C", "C", "C", "C", "C", "C", "C", "C", "C", "C", "C", "C", "C", "C", "C", "C", "C", "C", "C", "C", "C", "C", "C", "C", "C", "C", "C", "C", "C", "C", "C", "C", "C", "C", "C", "C", "C", "C", "C", "C", "C", "C", "C", "C", "C", "C", "C", "C", "C", "C", "C", "C", "C", "C", "C", "C", "C", "C", "C", "C", "C", "C", "C", "C", "C", "C", "C", "C", "C", "C", "C", "C", "C", "C", "C", "C", "C", "C", "C", "C", "C", "C", "C", "C", "C", "C", "C", "C", "C", "C", "C", "C", "C", "C", "C", "C", "C", "C", "C", "C", "C", "C", "C", "C", "C", "C", "C", "C", "C", "C", "C", "C", "C", "C", "C", "C", "C", "C", "C", "C", "Zr", "Zr", "Zr", "Si", "Ru", "Ru", "Ru", "Si", "Si", "Zr", "Zr", "Zr", "Si", "Ru", "Ru", "Si", "Si", "Ru", "Zr", "Zr", "Zr", "Si"], "cartesian_positions_angstrom": [[-1.252, 3.635, -14.404], [-5.032, 2.905, -14.28], [-2.195, -1.597, -14.291], [-1.296, 1.073, -14.29], [-4.055, 0.518, -14.28], [-2.511, -0.004, -12.528], [-2.953, 2.866, -12.452], [-1.072, 5.486, -12.451], [-4.781, -1.813, -12.449], [-2.511, -0.004, -10.552], [-2.512, 4.363, -10.542], [-5.036, -0.008, -10.542], [-1.262, 2.182, -10.539], [-3.801, 2.165, -10.495], [-3.752, -2.197, -10.492], [-5.035, -4.334, -10.493], [-1.256, 0.732, -10.034], [-3.778, 0.72, -10.045], [-1.262, 5.08, -10.035], [-2.512, -1.46, -10.037], [-5.036, -1.45, -10.032], [-2.511, 2.905, -10.036], [-5.034, 2.905, -10.001], [-3.782, 0.716, -8.472], [-2.507, -1.454, -8.463], [-1.27, 0.738, -8.464], [-1.254, 5.095, -8.458], [-5.037, -1.461, -8.456], [-5.028, 2.909, -8.447], [-2.509, 2.903, -8.462], [-1.258, -0.719, -7.961], [-3.773, -0.731, -7.961], [-3.766, 3.631, -7.953], [-5.031, 1.456, -7.945], [-5.036, -2.917, -7.949], [-2.53, 1.449, -7.958], [-1.255, 3.639, -7.96], [-1.262, -0.727, -6.417], [-3.768, -0.736, -6.418], [-5.032, 1.451, -6.404], [-2.515, 1.453, -6.413], [-3.775, 3.639, -6.412], [-5.043, -2.907, -6.409], [-1.251, 3.635, -6.416], [-3.772, 2.182, -5.903], [-6.299, 2.178, -5.909], [-3.781, -2.185, -5.897], [-2.512, 4.358, -5.906], [-5.024, -0.004, -5.903], [-2.519, 0.0, -5.901], [-1.262, 2.184, -5.894], [-3.778, 2.178, -4.364], [-5.037, -4.364, -4.367], [-2.52, 4.361, -4.365], [-3.772, -2.182, -4.359], [-5.033, 0.002, -4.361], [-2.514, -0.001, -4.363], [-1.256, 2.185, -4.354], [-5.029, -1.452, -3.851], [-1.263, 5.086, -3.847], [-3.771, 0.726, -3.851], [-5.035, 2.904, -3.852], [-1.258, 0.729, -3.852], [-2.522, 2.906, -3.852], [-2.516, -1.451, -3.851], [-5.036, -1.454, -2.313], [-1.259, 5.088, -2.313], [-3.777, 0.727, -2.313], [-5.036, 2.907, -2.313], [-1.259, 0.727, -2.313], [-2.518, 2.907, -2.313], [-2.518, -1.454, -2.313], [-3.777, -0.727, -1.799], [-5.036, 1.454, -1.799], [-2.518, 1.454, -1.799], [-3.777, 3.634, -1.799], [-5.036, -2.907, -1.799], [-1.259, 3.634, -1.799], [-1.259, -0.727, -1.799], [-3.777, -0.727, -0.257], [-5.036, 1.454, -0.257], [-2.518, 1.454, -0.257], [-3.777, 3.634, -0.257], [-5.036, -2.907, -0.257], [-1.259, 3.634, -0.257], [-1.259, -0.727, -0.257], [-2.518, 0.0, 0.257], [-3.777, 2.18, 0.257], [-1.259, 2.18, 0.257], [-2.518, 4.361, 0.257], [-3.777, -2.18, 0.257], [-5.036, 0.0, 0.257], [-1.259, 6.541, 0.257], [-2.518, 0.0, 1.799], [-3.777, 2.18, 1.799], [-1.259, 2.18, 1.799], [-2.518, 4.361, 1.799], [-3.777, -2.18, 1.799], [-5.036, 0.0, 1.799], [-1.259, 6.541, 1.799], [-1.259, 0.727, 2.313], [-2.518, 2.907, 2.313], [-5.036, -1.454, 2.313], [-1.259, 5.088, 2.313], [-2.518, -1.454, 2.313], [-3.777, 0.727, 2.313], [-5.036, 2.907, 2.313], [-1.255, 0.735, 3.849], [-2.516, 2.91, 3.851], [-5.033, -1.452, 3.852], [-1.26, 5.094, 3.852], [-2.513, -1.451, 3.852], [-3.779, 0.731, 3.851], [-5.033, 2.907, 3.85], [-2.52, 1.457, 4.357], [-5.029, -2.906, 4.363], [-3.776, -0.725, 4.359], [-5.037, 1.455, 4.367], [-3.776, 3.634, 4.365], [-1.256, 3.639, 4.364], [-1.253, -0.716, 4.365], [-3.778, -0.732, 5.902], [-2.522, 1.451, 5.901], [-5.037, -2.912, 5.91], [-1.254, -0.718, 5.908], [-3.775, 3.638, 5.915], [-5.032, 1.449, 5.912], [-1.26, 3.631, 5.915], [-2.522, -0.003, 6.401], [-5.027, -0.006, 6.417], [-1.266, 2.171, 6.416], [-2.516, 4.375, 6.416], [-6.285, 2.182, 6.428], [-3.778, -2.186, 6.42], [-3.78, 2.181, 6.422], [-2.517, -0.004, 7.95], [-5.027, 0.003, 7.998], [-1.258, 2.172, 7.996], [-3.782, -2.172, 7.996], [-6.291, 2.186, 8.004], [-2.521, 4.37, 7.998], [-3.771, 2.183, 8.0], [-5.057, -1.472, 8.455], [-1.231, 5.084, 8.452], [-2.521, 2.935, 8.452], [-2.534, -1.43, 8.496], [-1.276, 0.698, 8.496], [-3.742, 0.726, 8.493], [-5.029, 2.914, 8.508], [-4.251, -0.71, 10.394], [-2.294, 5.385, 10.397], [-2.261, 1.854, 10.396], [-5.036, 2.902, 10.496], [-0.279, 1.237, 12.247], [-3.82, 3.975, 12.248], [-4.713, 1.31, 12.248], [-1.255, 3.628, 12.249], [-2.513, -0.005, 12.349], [-2.065, 5.457, 14.135], [-4.304, -0.942, 14.135], [-2.436, 2.015, 14.137], [-5.034, 2.903, 14.149], [-3.808, 3.963, 15.987], [-0.274, 1.254, 15.981], [-1.257, 3.63, 15.982], [-2.514, -0.004, 15.988], [-4.729, 1.308, 15.994], [-2.064, 5.452, 17.832], [-4.312, -0.942, 17.832], [-2.434, 2.023, 17.832], [-5.042, 2.91, 17.839]]}, "structure_relaxed_in_r2scan": {"lattice_angstrom": [[-1.259, 6.541, 0.0], [-5.035, -4.361, 0.0], [-1.255, -3.639, 34.009]], "species": ["Si", "Si", "Ru", "Ru", "Ru", "Si", "Zr", "Zr", "Zr", "C", "C", "C", "C", "C", "C", "C", "C", "C", "C", "C", "C", "C", "C", "C", "C", "C", "C", "C", "C", "C", "C", "C", "C", "C", "C", "C", "C", "C", "C", "C", "C", "C", "C", "C", "C", "C", "C", "C", "C", "C", "C", "C", "C", "C", "C", "C", "C", "C", "C", "C", "C", "C", "C", "C", "C", "C", "C", "C", "C", "C", "C", "C", "C", "C", "C", "C", "C", "C", "C", "C", "C", "C", "C", "C", "C", "C", "C", "C", "C", "C", "C", "C", "C", "C", "C", "C", "C", "C", "C", "C", "C", "C", "C", "C", "C", "C", "C", "C", "C", "C", "C", "C", "C", "C", "C", "C", "C", "C", "C", "C", "C", "C", "C", "C", "C", "C", "C", "C", "C", "C", "C", "C", "C", "C", "C", "C", "C", "C", "C", "C", "C", "C", "C", "C", "C", "C", "C", "C", "C", "Zr", "Zr", "Zr", "Si", "Ru", "Ru", "Ru", "Si", "Si", "Zr", "Zr", "Zr", "Si", "Ru", "Ru", "Si", "Si", "Ru", "Zr", "Zr", "Zr", "Si"], "cartesian_positions_angstrom": [[-1.254, 3.624, -14.377], [-5.023, 2.91, -14.268], [-2.18, -1.601, -14.348], [-1.292, 1.076, -14.379], [-4.076, 0.515, -14.366], [-2.514, 0.012, -12.593], [-2.98, 2.961, -12.422], [-0.984, 5.47, -12.434], [-4.852, -1.885, -12.424], [-2.521, 0.004, -10.57], [-2.506, 4.382, -10.541], [-5.03, -0.017, -10.543], [-1.284, 2.188, -10.539], [-3.816, 2.162, -10.501], [-3.746, -2.194, -10.495], [-5.045, -4.317, -10.505], [-1.272, 0.739, -10.058], [-3.783, 0.719, -10.061], [-1.256, 5.09, -10.044], [-2.51, -1.447, -10.064], [-5.043, -1.453, -10.044], [-2.524, 2.916, -10.045], [-5.042, 2.91, -10.015], [-3.778, 0.719, -8.484], [-2.514, -1.451, -8.484], [-1.269, 0.733, -8.482], [-1.259, 5.092, -8.473], [-5.037, -1.456, -8.471], [-5.039, 2.91, -8.457], [-2.522, 2.913, -8.473], [-1.264, -0.722, -7.977], [-3.774, -0.727, -7.976], [-3.779, 3.637, -7.967], [-5.034, 1.452, -7.973], [-5.042, -2.905, -7.967], [-2.524, 1.454, -7.977], [-1.26, 3.636, -7.975], [-1.259, -0.719, -6.428], [-3.779, -0.73, -6.426], [-5.036, 1.451, -6.426], [-2.52, 1.453, -6.429], [-3.775, 3.634, -6.42], [-5.039, -2.907, -6.421], [-1.262, 3.64, -6.42], [-3.777, 2.177, -5.913], [-6.293, 2.179, -5.909], [-3.777, -2.182, -5.911], [-2.521, 4.37, -5.913], [-5.035, 0.0, -5.911], [-2.522, 0.001, -5.913], [-1.262, 2.183, -5.918], [-3.775, 2.183, -4.37], [-5.04, -4.36, -4.366], [-2.517, 4.36, -4.37], [-3.775, -2.183, -4.368], [-5.036, -0.003, -4.368], [-2.521, 0.0, -4.369], [-1.259, 2.18, -4.375], [-5.035, -1.456, -3.855], [-1.258, 5.087, -3.856], [-3.779, 0.729, -3.855], [-5.037, 2.904, -3.854], [-1.262, 0.728, -3.854], [-2.515, 2.907, -3.854], [-2.517, -1.454, -3.855], [-5.036, -1.454, -2.313], [-1.259, 5.088, -2.313], [-3.777, 0.727, -2.313], [-5.036, 2.907, -2.313], [-1.259, 0.727, -2.313], [-2.518, 2.907, -2.313], [-2.518, -1.454, -2.313], [-3.777, -0.727, -1.799], [-5.036, 1.454, -1.799], [-2.518, 1.454, -1.799], [-3.777, 3.634, -1.799], [-5.036, -2.907, -1.799], [-1.259, 3.634, -1.799], [-1.259, -0.727, -1.799], [-3.777, -0.727, -0.257], [-5.036, 1.454, -0.257], [-2.518, 1.454, -0.257], [-3.777, 3.634, -0.257], [-5.036, -2.907, -0.257], [-1.259, 3.634, -0.257], [-1.259, -0.727, -0.257], [-2.518, 0.0, 0.257], [-3.777, 2.18, 0.257], [-1.259, 2.18, 0.257], [-2.518, 4.361, 0.257], [-3.777, -2.18, 0.257], [-5.036, 0.0, 0.257], [-1.259, 6.541, 0.257], [-2.518, 0.0, 1.799], [-3.777, 2.18, 1.799], [-1.259, 2.18, 1.799], [-2.518, 4.361, 1.799], [-3.777, -2.18, 1.799], [-5.036, 0.0, 1.799], [-1.259, 6.541, 1.799], [-1.259, 0.727, 2.313], [-2.518, 2.907, 2.313], [-5.036, -1.454, 2.313], [-1.259, 5.088, 2.313], [-2.518, -1.454, 2.313], [-3.777, 0.727, 2.313], [-5.036, 2.907, 2.313], [-1.262, 0.728, 3.855], [-2.517, 2.909, 3.856], [-5.038, -1.452, 3.856], [-1.253, 5.087, 3.856], [-2.513, -1.457, 3.854], [-3.782, 0.721, 3.855], [-5.032, 2.91, 3.858], [-2.525, 1.455, 4.36], [-5.037, -2.907, 4.363], [-3.774, -0.734, 4.364], [-5.033, 1.456, 4.372], [-3.773, 3.636, 4.371], [-1.26, 3.635, 4.373], [-1.253, -0.727, 4.361], [-3.772, -0.737, 5.908], [-2.527, 1.455, 5.905], [-5.036, -2.913, 5.913], [-1.253, -0.724, 5.905], [-3.78, 3.634, 5.92], [-5.035, 1.451, 5.922], [-1.257, 3.631, 5.925], [-2.516, -0.001, 6.396], [-5.022, -0.01, 6.421], [-1.27, 2.169, 6.418], [-2.518, 4.372, 6.416], [-6.29, 2.182, 6.43], [-3.78, -2.189, 6.429], [-3.783, 2.183, 6.43], [-2.517, -0.004, 7.943], [-5.021, -0.01, 7.994], [-1.268, 2.171, 7.992], [-3.785, -2.192, 8.009], [-6.28, 2.17, 8.009], [-2.514, 4.367, 7.99], [-3.778, 2.19, 8.007], [-5.063, -1.492, 8.46], [-1.211, 5.075, 8.459], [-2.534, 2.946, 8.461], [-2.545, -1.428, 8.47], [-1.267, 0.681, 8.472], [-3.734, 0.736, 8.477], [-5.034, 2.903, 8.524], [-4.335, -0.502, 10.34], [-2.428, 5.204, 10.335], [-2.035, 1.824, 10.342], [-5.024, 2.899, 10.562], [-0.289, 1.245, 12.342], [-3.803, 3.969, 12.352], [-4.704, 1.306, 12.359], [-1.247, 3.63, 12.253], [-2.508, -0.014, 12.303], [-2.069, 5.451, 14.129], [-4.293, -0.937, 14.128], [-2.424, 2.006, 14.126], [-5.036, 2.909, 14.219], [-3.786, 3.958, 16.02], [-0.284, 1.257, 16.013], [-1.244, 3.624, 15.979], [-2.504, -0.011, 15.984], [-4.709, 1.29, 15.991], [-2.07, 5.441, 17.834], [-4.304, -0.936, 17.834], [-2.416, 2.012, 17.842], [-5.034, 2.883, 17.8]]}}], "notes_on_the_results": {"notes": ["the search could add or remove atoms at the chemical potentials given, as if from a reservoir, and the interface energy includes what that gained; had the two crystals been their only source, with pure elements left over, the same cells would give 3.42 J/m², or less if those elements reacted in turn"]}, "run_times": ["structure search with the learned potential PET-MAD, 2 runs (171 to 204 atoms): 1,458 to 1,654 s each on 16 vCPUs (AMD EPYC).", "r²SCAN relaxation in our DFT code (171 atoms): 209 s on 16 vCPUs (AMD EPYC).", "r²SCAN single point in our DFT code (171 atoms): 451 s on 16 vCPUs (AMD EPYC)."]}